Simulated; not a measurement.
{"material": "amorphous Si₀.₆Sc₀.₄O₁.₈ on Si", "family": "amorphous insulators on silicon, germanium and other cubic channels", "design": {"channel": "Si", "host": "Si", "guest": "Sc", "share": 0.4, "nitrogen": 0}, "what": "one cell of amorphous Si₀.₆Sc₀.₄O₁.₈", "formula": "Sc16O72Si24", "method": "Quenched from the melt with the learned potential PET-MAD, which also gave the vibrations, and relaxed with its cell in r²SCAN (our DFT code). The gap with vibrations is from one snapshot, so its difference from the gap at rest is noisy. A gap is at Γ. It passes over one filled level for every 20 anions, and up to as many empty ones that are spread over fewer than ten atoms. The optical permittivity is from r²SCAN in VASP.", "check_against_measurements": {"summary": "This method failed its check, against internal photoemission from one group on 12 channels and photoemission from seven groups on silicon. Between channels, a change in the insulator's conduction edge over the channel's valence edge was 0.68 eV off (root mean square), where 0.5 was allowed and predicting no change gives 0.70. A change of insulator was 0.69 eV off for electrons, against 0.64, and 0.87 for holes, against 0.92. Without silica, both were about twice as far off as predicting no change. Against internal photoemission, the conduction edges of insulators other than silica lay 0.5 eV too low on silicon, on average, and 0.5 eV too high on germanium. Barriers for holes were 0.7 eV too high on average, and Al₂O₃'s and HfO₂'s on silicon 0.9 to 2.3 eV too high. Nine of the alloy channels weren't compared, SiGe among them. The channel's gap, which the barrier for electrons subtracts, is unchecked, as are the density, the permittivity and the bonds.", "properties": {}}, "caveats": ["By our own rule, a cell is partly crystallised if its cations' strongest Bragg peak is over half a perfect crystal's. Glassy ones have 0.15 to 0.4 of it, and some lie between.", "The hybrid's gaps of these glasses can miss those of real films by about 2 eV either way. Silica's is 9.9 eV against a measured 8.9 (Afanas'ev and Stesmans, 2000)."], "quench_ps": 13.8, "partly_crystallised": false, "density_g_cm3": 2.71, "optical_permittivity_zz": 2.664, "gap_ev": {"r2scan": 4.817, "hse06": 6.01, "dielectric_dependent_pbe0": 8.142, "dielectric_dependent_pbe0_with_vibrations": 7.738}, "cations": {"Sc": {"anions_around": 5.625, "median_bond_angstrom": 2.116}, "Si": {"anions_around": 4.0, "median_bond_angstrom": 1.627}}, "largest_force_left_ev_angstrom": 0.08, "structure_from_learned_potential": {"lattice_angstrom": [[11.757, 0.0, 0.0], [0.0, 11.757, 0.0], [0.0, 0.0, 11.757]], "sites_fractional": [["O", 0.3128, 0.8159, 0.263], ["Sc", 0.3295, 0.0787, 0.7851], ["Sc", 0.7573, 0.214, 0.8812], ["Sc", 0.8846, 0.4144, 0.4035], ["Si", 0.6307, 0.0911, 0.4175], ["O", 0.5926, 0.199, 0.9263], ["O", 0.8689, 0.2228, 0.458], ["O", 0.77, 0.3717, 0.8198], ["Si", 0.9616, 0.8105, 0.0814], ["O", 0.6586, 0.1493, 0.5404], ["O", 0.099, 0.6212, 0.6214], ["Si", 0.1513, 0.345, 0.4717], ["Sc", 0.9573, 0.2133, 0.1081], ["O", 0.1635, 0.0455, 0.8451], ["O", 0.3876, 0.7597, 0.7911], ["O", 0.9155, 0.5449, 0.2675], ["O", 0.488, 0.9556, 0.8296], ["O", 0.5, 0.9549, 0.1404], ["O", 0.5431, 0.7214, 0.1468], ["Sc", 0.0633, 0.5527, 0.9104], ["Si", 0.3113, 0.0002, 0.5071], ["Si", 0.8396, 0.8567, 0.5846], ["Sc", 0.8184, 0.4219, 0.1189], ["Sc", 0.5521, 0.0337, 0.9668], ["O", 0.9814, 0.0384, 0.4282], ["O", 0.2615, 0.0733, 0.1385], ["Si", 0.0555, 0.1268, 0.8722], ["O", 0.0079, 0.7158, 0.9925], ["O", 0.0844, 0.8687, 0.1164], ["Sc", 0.0804, 0.4908, 0.2254], ["O", 0.3277, 0.6342, 0.1317], ["Si", 0.7367, 0.7268, 0.7856], ["O", 0.9711, 0.8283, 0.5747], ["O", 0.2085, 0.4399, 0.887], ["O", 0.7683, 0.5958, 0.8022], ["O", 0.2576, 0.431, 0.2219], ["Si", 0.6912, 0.7912, 0.3771], ["O", 0.9236, 0.139, 0.2458], ["Si", 0.2584, 0.7736, 0.8392], ["O", 0.9001, 0.4957, 0.9578], ["Si", 0.3388, 0.4595, 0.3323], ["O", 0.1861, 0.8293, 0.7381], ["Si", 0.7737, 0.9117, 0.957], ["Si", 0.844, 0.484, 0.8319], ["O", 0.9274, 0.1027, 0.8211], ["O", 0.8169, 0.2081, 0.6704], ["O", 0.8296, 0.9835, 0.6452], ["O", 0.5361, 0.8561, 0.6391], ["Si", 0.5053, 0.8661, 0.5075], ["Si", 0.8237, 0.6417, 0.2308], ["O", 0.6706, 0.8638, 0.261], ["O", 0.9157, 0.5041, 0.5402], ["O", 0.0239, 0.106, 0.6329], ["O", 0.8057, 0.8115, 0.8696], ["O", 0.3764, 0.0888, 0.9579], ["Si", 0.7573, 0.245, 0.5464], ["O", 0.1431, 0.2045, 0.4755], ["O", 0.5679, 0.7656, 0.4368], ["O", 0.7694, 0.7647, 0.6586], ["O", 0.0446, 0.1023, 0.0078], ["O", 0.0845, 0.2596, 0.8528], ["O", 0.7838, 0.3616, 0.2796], ["O", 0.4746, 0.448, 0.3003], ["O", 0.2517, 0.2718, 0.0113], ["O", 0.9696, 0.4943, 0.7572], ["O", 0.146, 0.6655, 0.2438], ["O", 0.1277, 0.5405, 0.0651], ["Sc", 0.5458, 0.5542, 0.1471], ["Si", 0.8978, 0.0945, 0.6843], ["Si", 0.215, 0.3055, 0.8743], ["O", 0.3526, 0.0594, 0.6219], ["O", 0.7556, 0.0555, 0.3673], ["O", 0.3332, 0.0567, 0.3857], ["O", 0.6599, 0.8789, 0.0316], ["O", 0.728, 0.0305, 0.9069], ["O", 0.7736, 0.8577, 0.4639], ["Sc", 0.6221, 0.3438, 0.3189], ["Si", 0.5901, 0.8475, 0.1496], ["Si", 0.0818, 0.0855, 0.5091], ["Si", 0.023, 0.507, 0.6227], ["O", 0.1714, 0.978, 0.5192], ["O", 0.2567, 0.849, 0.9587], ["O", 0.4565, 0.4709, 0.0234], ["O", 0.3034, 0.2433, 0.7927], ["O", 0.8854, 0.9171, 0.036], ["O", 0.2814, 0.3856, 0.4366], ["O", 0.6043, 0.7504, 0.816], ["O", 0.7373, 0.5828, 0.1406], ["O", 0.3265, 0.5977, 0.36], ["O", 0.6309, 0.3936, 0.1409], ["Sc", 0.535, 0.3201, 0.0314], ["Sc", 0.1242, 0.7821, 0.5938], ["Sc", 0.1746, 0.715, 0.0635], ["Si", 0.8801, 0.1119, 0.3685], ["O", 0.062, 0.3926, 0.3765], ["O", 0.2059, 0.6579, 0.8912], ["O", 0.8893, 0.7539, 0.1843], ["O", 0.4372, 0.2231, 0.1266], ["O", 0.3665, 0.8694, 0.5002], ["O", 0.5772, 0.185, 0.3353], ["Sc", 0.3613, 0.9733, 0.2473], ["Sc", 0.1708, 0.9805, 0.0212], ["O", 0.1086, 0.3976, 0.5936], ["O", 0.9891, 0.3699, 0.1439], ["Sc", 0.2876, 0.4749, 0.0531], ["Si", 0.2831, 0.6814, 0.2584], ["Si", 0.5028, 0.8312, 0.7701], ["Si", 0.3321, 0.168, 0.0625], ["O", 0.7149, 0.3638, 0.4962], ["O", 0.8162, 0.2603, 0.0294], ["O", 0.7496, 0.6716, 0.3439], ["O", 0.5511, 0.9813, 0.4438]]}, "structure_after_r2scan": {"lattice_angstrom": [[11.467, -0.461, 0.211], [-0.461, 11.417, 0.029], [0.211, 0.029, 11.934]], "sites_fractional": [["O", 0.3308, 0.8377, 0.2544], ["Sc", 0.3323, 0.0629, 0.7812], ["Sc", 0.7612, 0.1964, 0.8833], ["Sc", 0.8664, 0.4246, 0.4083], ["Si", 0.6156, 0.0834, 0.4236], ["O", 0.5882, 0.1879, 0.9031], ["O", 0.8639, 0.2267, 0.462], ["O", 0.7328, 0.3724, 0.8435], ["Si", 0.9568, 0.8326, 0.1163], ["O", 0.6366, 0.1757, 0.5266], ["O", 0.1135, 0.6282, 0.6366], ["Si", 0.1445, 0.3562, 0.4595], ["Sc", 0.9467, 0.1985, 0.1137], ["O", 0.1602, 0.0489, 0.8414], ["O", 0.3741, 0.7281, 0.8211], ["O", 0.913, 0.5472, 0.2631], ["O", 0.4747, 0.9436, 0.8298], ["O", 0.5203, 0.951, 0.1284], ["O", 0.5271, 0.7082, 0.1727], ["Sc", 0.0803, 0.5048, 0.8884], ["Si", 0.3117, 0.0003, 0.5117], ["Si", 0.8413, 0.8427, 0.5878], ["Sc", 0.8265, 0.4254, 0.12], ["Sc", 0.5395, 0.0298, 0.9654], ["O", 0.9726, 0.0366, 0.4403], ["O", 0.2786, 0.0967, 0.1522], ["Si", 0.0623, 0.1358, 0.8744], ["O", 0.9734, 0.7191, 0.0413], ["O", 0.0901, 0.8893, 0.131], ["Sc", 0.084, 0.4895, 0.2187], ["O", 0.3189, 0.6638, 0.0969], ["Si", 0.7375, 0.7295, 0.8], ["O", 0.9765, 0.8228, 0.5773], ["O", 0.2522, 0.4514, 0.8699], ["O", 0.7617, 0.5971, 0.8311], ["O", 0.2617, 0.4365, 0.2015], ["Si", 0.6769, 0.7764, 0.3878], ["O", 0.9167, 0.1301, 0.2569], ["Si", 0.2438, 0.775, 0.8381], ["O", 0.9078, 0.4765, 0.9479], ["Si", 0.3447, 0.468, 0.3079], ["O", 0.2176, 0.8525, 0.7308], ["Si", 0.7777, 0.9027, 0.9764], ["Si", 0.8335, 0.4816, 0.8353], ["O", 0.9288, 0.1091, 0.8247], ["O", 0.8048, 0.1937, 0.678], ["O", 0.8299, 0.9719, 0.6506], ["O", 0.5068, 0.8195, 0.649], ["Si", 0.482, 0.8429, 0.5207], ["Si", 0.8247, 0.6491, 0.2415], ["O", 0.6565, 0.8605, 0.2799], ["O", 0.9361, 0.5419, 0.5144], ["O", 0.0253, 0.1199, 0.635], ["O", 0.8169, 0.8241, 0.8715], ["O", 0.3637, 0.0821, 0.963], ["Si", 0.7569, 0.25, 0.5583], ["O", 0.145, 0.2126, 0.466], ["O", 0.5474, 0.7467, 0.4485], ["O", 0.7684, 0.7479, 0.6694], ["O", 0.0573, 0.1177, 0.0092], ["O", 0.108, 0.2739, 0.8515], ["O", 0.7484, 0.358, 0.2818], ["O", 0.479, 0.4358, 0.2724], ["O", 0.2819, 0.2867, 0.0035], ["O", 0.948, 0.4845, 0.7401], ["O", 0.1523, 0.6679, 0.2319], ["O", 0.1263, 0.527, 0.0459], ["Sc", 0.5717, 0.5512, 0.1414], ["Si", 0.8971, 0.0914, 0.6897], ["Si", 0.2507, 0.3109, 0.8676], ["O", 0.3627, 0.0599, 0.6211], ["O", 0.7448, 0.0456, 0.3905], ["O", 0.3375, 0.0597, 0.3932], ["O", 0.6824, 0.8269, 0.0543], ["O", 0.7178, 0.0175, 0.9339], ["O", 0.7692, 0.8374, 0.4735], ["Sc", 0.5903, 0.2991, 0.241], ["Si", 0.5919, 0.8363, 0.1612], ["Si", 0.0802, 0.0909, 0.5116], ["Si", 0.0204, 0.5187, 0.6125], ["O", 0.1665, 0.9854, 0.5271], ["O", 0.2385, 0.8515, 0.9542], ["O", 0.478, 0.4875, 0.0093], ["O", 0.3335, 0.2398, 0.7903], ["O", 0.8885, 0.9348, 0.0543], ["O", 0.2788, 0.4047, 0.4189], ["O", 0.602, 0.7523, 0.8299], ["O", 0.7509, 0.5939, 0.1377], ["O", 0.3476, 0.6106, 0.3209], ["O", 0.6504, 0.3914, 0.0945], ["Sc", 0.5709, 0.3535, 0.9584], ["Sc", 0.1379, 0.7928, 0.5945], ["Sc", 0.1443, 0.7121, 0.0545], ["Si", 0.8742, 0.1084, 0.3814], ["O", 0.0531, 0.395, 0.3685], ["O", 0.149, 0.6681, 0.8734], ["O", 0.8852, 0.7828, 0.2295], ["O", 0.4775, 0.2321, 0.1015], ["O", 0.3395, 0.8562, 0.5108], ["O", 0.5556, 0.1353, 0.3152], ["Sc", 0.3913, 0.0038, 0.2507], ["Sc", 0.1845, 0.9959, 0.0263], ["O", 0.0989, 0.4052, 0.5811], ["O", 0.9824, 0.3617, 0.1476], ["Sc", 0.3046, 0.4974, 0.0381], ["Si", 0.2958, 0.7006, 0.2305], ["Si", 0.49, 0.8112, 0.7829], ["Si", 0.3525, 0.1827, 0.0607], ["O", 0.7551, 0.3861, 0.5473], ["O", 0.8153, 0.2439, 0.0284], ["O", 0.7283, 0.6543, 0.3461], ["O", 0.5382, 0.9693, 0.4737]]}, "run_times": ["r²SCAN and HSE06 on the channel's crystal in our DFT code (8 atoms): 26 s on 16 vCPUs (Intel Xeon).", "melt, quench and vibrations of the glass with PET-MAD, 6 runs (112 atoms): 978 to 3,005 s each on 4 vCPUs (AMD EPYC, Intel Xeon).", "r²SCAN relaxation of the glass in our DFT code, 6 runs (112 atoms): 117 to 459 s each on 16 vCPUs (AMD EPYC).", "levels of the glass in our DFT code, once with HSE06 and twice with dielectric-dependent PBE0, 6 runs (112 atoms): 226 to 379 s each on 16 vCPUs (AMD EPYC, Intel Xeon).", "melt and quench of the insulator on the channel with PET-MAD, 10 runs (230 atoms): 698 to 2,153 s each on 16 vCPUs (AMD EPYC, Intel Xeon).", "r²SCAN relaxation of the stack in our DFT code, 10 runs (230 atoms): 158 to 344 s each on 16 vCPUs (AMD EPYC, Intel Xeon)."]}